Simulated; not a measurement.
{"material": "amorphous Zr₀.₈Ta₀.₂O₂.₁ on monolayer WSe₂", "family": "amorphous insulators on monolayer channels", "design": {"channel": "WSe2", "host": "Zr", "guest": "Ta", "share": 0.2, "nitrogen": 0}, "what": "one periodic stack of amorphous Zr₀.₈Ta₀.₂O₂.₁ and monolayer WSe₂, with two interfaces", "formula": "Ta8W12Zr32H8O88Se24", "method": "A stack is periodic, with one perfect trigonal prismatic sheet of 12 formula units between the two faces of a film of the insulator. The film was melted and quenched alone by the learned potential PET-MAD, with every mass set to 25 u, and four hydrogens on each face, which extra anions balance (two H₂O in an oxide). Restraints kept it within 21 Å, the anions apart, and each hydrogen on an anion near its face. That potential, with D3's dispersion, laid the sheet on the film and set the stack's height. Then r²SCAN+rVV10 relaxed its atoms for up to about eight steps at Γ, and r²SCAN at one other k-point lined up the sheet and the film's middle by the potentials at their atoms. The insulator's edges are medians over 6 cells of the glass alone, which PET-MAD quenched and r²SCAN relaxed. They are from PBE0 with 1/ε∞ of exact exchange, in one snapshot of PET-MAD's zero-point and 300 K vibrations. The sheet is cut from the 2H crystal, as r²SCAN+rVV10 relaxes that. Its edges are the free sheet's in HSE06, each moved as spin–orbit coupling moves r²SCAN's. The code is our DFT code, but for the crystal, the spin–orbit shifts and the glass's ε∞, which are VASP's.", "check_against_measurements": {"summary": "This method failed its check, against 20 barriers for holes by photoemission on MoS₂ and WS₂ of one or more layers. A change of insulator was 1.31 eV off (root mean square), where 0.5 was allowed and predicting no change gives 1.28. The values were 1.0 eV off, and the worst, one each of TiO₂ and ZnO, 2.5 eV. Three changes of channel on silica were 0.95 eV off, against 0.57. Six conduction edges by internal photoemission were from 0.4 eV too low to 1.4 eV too high. These figures are from before hydrogen was tethered to the anions in the melt. The channel's gap, which the barrier for electrons subtracts, is unchecked, as are the density, the permittivity and the bonds.", "properties": {}}, "caveats": ["The barriers rest on the dipoles of the film's faces, which the potential and the assumed amount of hydrogen set, and the standard errors leave that out. The potential feels no long-range field, and nothing keeps a film unpolarised. So a stack's barriers are for the film's middle, between faces whose own can differ by 2 eV. An insulator that is grown on a sheet may meet it quite differently, and its screening of the sheet's gap isn't included.", "A stack has a gap if r²SCAN gives it over 0.3 eV at its one k-point. The others are averaged in, and the mean is unsound if they are the majority.", "By our own rule, a cell is partly crystallised if its cations' strongest Bragg peak is over half a perfect crystal's. Glassy ones have 0.15 to 0.4 of it, and some lie between.", "The hybrid's gaps of these glasses can miss those of real films by about 2 eV either way. Silica's is 9.9 eV against a measured 8.9 (Afanas'ev and Stesmans, 2000).", "The quick quench leaves defects in some films, such as molecules of water, or silicon with under four anions."], "this_stack": {"electron_barrier_ev": 0.814, "hole_barrier_ev": 2.975, "r2scan_gap_at_one_k_point_ev": 2.251}, "mean_of_all_stacks": {"electron_barrier_ev": 0.844, "hole_barrier_ev": 2.943, "percent_with_a_gap": 100.0}, "partly_crystallised": false, "strongest_bragg_peak_of_the_cations": 0.276, "closest_pair_across_without_hydrogen": {"atoms": "Se–O", "angstrom": 3.04}, "hydrogens_on_no_anion": 0, "oxygens_with_two_or_more_hydrogens": 0, "quench_ps": 13.8, "structure_from_learned_potential": {"lattice_angstrom": [[11.424, 0.0, 0.0], [-5.712, 9.894, 0.0], [0.0, 0.0, 26.537]], "sites_fractional": [["W", 0.1622, 0.6637, 0.0597], ["Se", 0.8284, 0.3286, 0.996], ["Se", 0.8286, 0.3287, 0.1217], ["W", 0.3289, 0.9949, 0.059], ["Se", 0.9958, 0.6617, 0.9963], ["Se", 0.9946, 0.6621, 0.122], ["W", 0.1618, 0.1604, 0.058], ["Se", 0.8287, 0.8278, 0.9958], ["Se", 0.829, 0.8291, 0.1213], ["W", 0.3305, 0.4953, 0.0594], ["Se", 0.9951, 0.162, 0.9957], ["Se", 0.9951, 0.1614, 0.1202], ["W", 0.4959, 0.8286, 0.0592], ["Se", 0.1625, 0.4974, 0.9983], ["Se", 0.162, 0.4942, 0.1217], ["W", 0.4969, 0.328, 0.0587], ["Se", 0.1624, 0.9941, 0.9958], ["Se", 0.1617, 0.9955, 0.1214], ["W", 0.6623, 0.6617, 0.0589], ["Se", 0.3306, 0.3284, 0.9965], ["Se", 0.3282, 0.3259, 0.1204], ["W", 0.828, 0.9946, 0.0582], ["Se", 0.4956, 0.6617, 0.9964], ["Se", 0.4958, 0.6616, 0.122], ["W", 0.6622, 0.1619, 0.0588], ["Se", 0.3292, 0.8285, 0.9966], ["Se", 0.3296, 0.8293, 0.1223], ["W", 0.8287, 0.4951, 0.059], ["Se", 0.4957, 0.1613, 0.996], ["Se", 0.4956, 0.1616, 0.1217], ["W", 0.9955, 0.8282, 0.0587], ["Se", 0.6628, 0.4953, 0.996], ["Se", 0.6621, 0.4951, 0.1217], ["W", 0.9937, 0.3278, 0.0588], ["Se", 0.6614, 0.9948, 0.9959], ["Se", 0.663, 0.9958, 0.1216], ["O", 0.8971, 0.4688, 0.2518], ["Zr", 0.2886, 0.8903, 0.4995], ["O", 0.9336, 0.3259, 0.8602], ["O", 0.1046, 0.12, 0.3858], ["O", 0.3649, 0.2052, 0.3439], ["O", 0.8505, 0.0932, 0.4272], ["Zr", 0.3488, 0.4381, 0.6295], ["O", 0.1689, 0.7741, 0.3256], ["Zr", 0.9206, 0.3056, 0.4015], ["Zr", 0.281, 0.8247, 0.3848], ["O", 0.5987, 0.7347, 0.6504], ["O", 0.3265, 0.6063, 0.6303], ["Zr", 0.8914, 0.3446, 0.5938], ["O", 0.0296, 0.5004, 0.6412], ["Ta", 0.5139, 0.6867, 0.3587], ["O", 0.1765, 0.5536, 0.2623], ["Zr", 0.8487, 0.6637, 0.7834], ["Zr", 0.1824, 0.6587, 0.6064], ["O", 0.4519, 0.0864, 0.6241], ["Zr", 0.4521, 0.2407, 0.5802], ["O", 0.9352, 0.2285, 0.5487], ["O", 0.9741, 0.9918, 0.6375], ["O", 0.148, 0.9519, 0.5229], ["Zr", 0.1399, 0.0415, 0.7983], ["Zr", 0.0404, 0.5829, 0.3051], ["O", 0.5903, 0.3767, 0.5266], ["Zr", 0.031, 0.5419, 0.4874], ["O", 0.6308, 0.2813, 0.836], ["O", 0.4119, 0.8203, 0.5474], ["O", 0.9055, 0.2405, 0.2349], ["O", 0.301, 0.8106, 0.6577], ["O", 0.3444, 0.5153, 0.5112], ["O", 0.2288, 0.3586, 0.6958], ["O", 0.8109, 0.2661, 0.6653], ["O", 0.9968, 0.6728, 0.722], ["Zr", 0.154, 0.3357, 0.5255], ["O", 0.1226, 0.173, 0.2244], ["O", 0.5003, 0.6437, 0.4263], ["O", 0.9577, 0.4038, 0.7614], ["Zr", 0.4734, 0.4333, 0.4872], ["O", 0.2027, 0.4085, 0.7955], ["O", 0.896, 0.6776, 0.4964], ["O", 0.0615, 0.3852, 0.4595], ["Zr", 0.9833, 0.791, 0.5558], ["O", 0.7685, 0.4874, 0.6533], ["O", 0.3325, 0.2845, 0.5314], ["Zr", 0.485, 0.2385, 0.7874], ["O", 0.6427, 0.3795, 0.3324], ["O", 0.3328, 0.344, 0.4293], ["O", 0.1727, 0.7006, 0.4441], ["O", 0.3119, 0.0573, 0.7646], ["Ta", 0.0845, 0.3076, 0.8459], ["O", 0.7262, 0.9775, 0.5682], ["O", 0.1362, 0.7254, 0.5383], ["O", 0.4019, 0.6443, 0.7425], ["O", 0.9281, 0.1867, 0.3393], ["O", 0.5217, 0.4576, 0.6014], ["Zr", 0.7639, 0.7358, 0.47], ["Ta", 0.8147, 0.3487, 0.8098], ["Zr", 0.901, 0.4719, 0.7023], ["O", 0.6829, 0.2295, 0.5717], ["O", 0.9156, 0.9938, 0.2892], ["O", 0.3722, 0.7198, 0.3559], ["Zr", 0.6218, 0.998, 0.421], ["Zr", 0.7625, 0.9134, 0.6361], ["Zr", 0.4513, 0.7727, 0.6817], ["O", 0.4668, 0.003, 0.3742], ["O", 0.6016, 0.6378, 0.515], ["O", 0.1718, 0.3157, 0.307], ["O", 0.3904, 0.4835, 0.3415], ["Ta", 0.7261, 0.5515, 0.3597], ["Zr", 0.6859, 0.1042, 0.7123], ["O", 0.6827, 0.5557, 0.4282], ["O", 0.7083, 0.1924, 0.3888], ["O", 0.6653, 0.8827, 0.3676], ["O", 0.202, 0.3749, 0.9012], ["O", 0.9107, 0.8743, 0.4152], ["O", 0.4433, 0.3911, 0.7855], ["O", 0.0508, 0.7424, 0.6199], ["O", 0.4348, 0.8567, 0.4521], ["O", 0.8269, 0.7505, 0.6118], ["O", 0.7964, 0.7167, 0.7132], ["O", 0.6954, 0.6452, 0.8217], ["O", 0.3336, 0.436, 0.2214], ["Zr", 0.536, 0.2055, 0.3737], ["O", 0.481, 0.6817, 0.2761], ["Zr", 0.3694, 0.0106, 0.6947], ["O", 0.761, 0.4522, 0.7611], ["O", 0.0654, 0.1488, 0.4893], ["O", 0.4846, 0.9352, 0.7273], ["O", 0.545, 0.2733, 0.4402], ["Ta", 0.0006, 0.1776, 0.2723], ["Zr", 0.6975, 0.3021, 0.4943], ["O", 0.1729, 0.9772, 0.6796], ["Zr", 0.6693, 0.5849, 0.6531], ["Zr", 0.8805, 0.9953, 0.3648], ["O", 0.6731, 0.8705, 0.4726], ["O", 0.0996, 0.118, 0.7404], ["Zr", 0.8484, 0.0558, 0.5066], ["Ta", 0.2691, 0.2821, 0.3658], ["O", 0.2369, 0.9592, 0.4328], ["Zr", 0.9842, 0.8087, 0.6758], ["O", 0.8538, 0.4151, 0.4434], ["O", 0.5899, 0.9584, 0.6423], ["O", 0.3172, 0.1574, 0.8456], ["O", 0.1122, 0.4929, 0.5501], ["Ta", 0.303, 0.5026, 0.2759], ["Zr", 0.0862, 0.001, 0.4565], ["Ta", 0.3542, 0.4633, 0.747], ["O", 0.0531, 0.1351, 0.8428], ["O", 0.0298, 0.4586, 0.3564], ["O", 0.6787, 0.1059, 0.4897], ["Zr", 0.5612, 0.0239, 0.5748], ["O", 0.431, 0.0713, 0.529], ["O", 0.329, 0.2306, 0.6381], ["O", 0.9013, 0.9023, 0.5144], ["O", 0.7444, 0.1727, 0.7811], ["O", 0.1626, 0.3031, 0.6006], ["O", 0.8664, 0.4493, 0.5379], ["O", 0.9021, 0.624, 0.3436], ["O", 0.4841, 0.4933, 0.6934], ["O", 0.7866, 0.0061, 0.7009], ["Zr", 0.1398, 0.1451, 0.6678], ["O", 0.5412, 0.1877, 0.7213], ["Zr", 0.476, 0.7212, 0.4977], ["O", 0.0049, 0.8497, 0.8], ["O", 0.8989, 0.5488, 0.8391], ["O", 0.6677, 0.6622, 0.3317], ["H", 0.5509, 0.6788, 0.2566], ["H", 0.8048, 0.4486, 0.2521], ["H", 0.2097, 0.2521, 0.2164], ["H", 0.8966, 0.323, 0.2392], ["H", 0.9586, 0.583, 0.8674], ["H", 0.6048, 0.5704, 0.8246], ["H", 0.3213, 0.2129, 0.8735], ["H", 0.2098, 0.4422, 0.9254]]}, "structure_after_r2scan": {"lattice_angstrom": [[11.424, 0.0, 0.0], [-5.712, 9.894, 0.0], [0.0, 0.0, 26.537]], "sites_fractional": [["W", 0.1308, 0.6403, 0.0595], ["Se", 0.797, 0.3054, 0.9953], ["Se", 0.7968, 0.3049, 0.1215], ["W", 0.2974, 0.9721, 0.0584], ["Se", 0.9645, 0.6386, 0.9957], ["Se", 0.9633, 0.6392, 0.1219], ["W", 0.1298, 0.1377, 0.0577], ["Se", 0.7972, 0.8048, 0.995], ["Se", 0.7971, 0.8058, 0.121], ["W", 0.2981, 0.4718, 0.0586], ["Se", 0.9637, 0.1393, 0.9947], ["Se", 0.963, 0.1373, 0.1206], ["W", 0.4639, 0.8051, 0.0584], ["Se", 0.1296, 0.474, 0.9975], ["Se", 0.1305, 0.471, 0.1219], ["W", 0.4652, 0.3048, 0.0582], ["Se", 0.1306, 0.9713, 0.995], ["Se", 0.1303, 0.9724, 0.1212], ["W", 0.6305, 0.6386, 0.0582], ["Se", 0.2987, 0.3046, 0.9956], ["Se", 0.2972, 0.3034, 0.12], ["W", 0.7971, 0.9719, 0.0576], ["Se", 0.4638, 0.6384, 0.9953], ["Se", 0.4643, 0.6387, 0.1214], ["W", 0.6306, 0.1386, 0.0582], ["Se", 0.2968, 0.8051, 0.9958], ["Se", 0.2984, 0.8066, 0.1219], ["W", 0.7976, 0.472, 0.0585], ["Se", 0.4641, 0.1381, 0.9951], ["Se", 0.4643, 0.1385, 0.1213], ["W", 0.9639, 0.8053, 0.0583], ["Se", 0.6314, 0.4721, 0.9953], ["Se", 0.6306, 0.4721, 0.1214], ["W", 0.9625, 0.3042, 0.0586], ["Se", 0.6298, 0.9717, 0.9951], ["Se", 0.6313, 0.972, 0.1211], ["O", 0.9023, 0.4707, 0.2544], ["Zr", 0.2943, 0.8974, 0.4999], ["O", 0.9441, 0.3349, 0.86], ["O", 0.1155, 0.1234, 0.3876], ["O", 0.3741, 0.2084, 0.3434], ["O", 0.8597, 0.0965, 0.4267], ["Zr", 0.3572, 0.4438, 0.6284], ["O", 0.181, 0.7754, 0.3254], ["Zr", 0.93, 0.3089, 0.4009], ["Zr", 0.2901, 0.8272, 0.3854], ["O", 0.6056, 0.7405, 0.6493], ["O", 0.334, 0.6127, 0.6299], ["Zr", 0.8984, 0.3548, 0.5939], ["O", 0.0372, 0.5097, 0.6415], ["Ta", 0.5255, 0.6888, 0.3608], ["O", 0.1881, 0.5532, 0.2631], ["Zr", 0.8556, 0.6699, 0.7835], ["Zr", 0.1907, 0.667, 0.6064], ["O", 0.4593, 0.0956, 0.6248], ["Zr", 0.457, 0.2472, 0.5794], ["O", 0.9385, 0.2339, 0.5497], ["O", 0.9798, 0.0008, 0.6372], ["O", 0.1561, 0.9609, 0.5236], ["Zr", 0.1468, 0.0504, 0.7988], ["Zr", 0.0519, 0.5848, 0.3047], ["O", 0.5856, 0.376, 0.5218], ["Zr", 0.0367, 0.548, 0.487], ["O", 0.6414, 0.2881, 0.8362], ["O", 0.4161, 0.8294, 0.5489], ["O", 0.905, 0.239, 0.2378], ["O", 0.3084, 0.8176, 0.6581], ["O", 0.3504, 0.5312, 0.5117], ["O", 0.2391, 0.3668, 0.6949], ["O", 0.8194, 0.2727, 0.6655], ["O", 0.0047, 0.6791, 0.7221], ["Zr", 0.1578, 0.3414, 0.527], ["O", 0.1283, 0.1851, 0.2216], ["O", 0.5144, 0.6458, 0.4289], ["O", 0.9667, 0.4103, 0.761], ["Zr", 0.4779, 0.4521, 0.4883], ["O", 0.2124, 0.4157, 0.7935], ["O", 0.9064, 0.6882, 0.4958], ["O", 0.0665, 0.3893, 0.4605], ["Zr", 0.9904, 0.7993, 0.5562], ["O", 0.7788, 0.4941, 0.6517], ["O", 0.3344, 0.3027, 0.5337], ["Zr", 0.4925, 0.2437, 0.7886], ["O", 0.656, 0.3884, 0.3324], ["O", 0.3481, 0.348, 0.4298], ["O", 0.1811, 0.7035, 0.4445], ["O", 0.3182, 0.064, 0.7643], ["Ta", 0.0971, 0.3198, 0.8457], ["O", 0.727, 0.9799, 0.5667], ["O", 0.1415, 0.7319, 0.538], ["O", 0.415, 0.6524, 0.7422], ["O", 0.9463, 0.1922, 0.3403], ["O", 0.5327, 0.4619, 0.6005], ["Zr", 0.7698, 0.7425, 0.4704], ["Ta", 0.8247, 0.356, 0.8104], ["Zr", 0.9081, 0.4781, 0.7025], ["O", 0.6875, 0.2379, 0.5711], ["O", 0.9249, 0.9982, 0.2891], ["O", 0.3834, 0.7215, 0.3592], ["Zr", 0.6311, 0.0049, 0.42], ["Zr", 0.7688, 0.9198, 0.6353], ["Zr", 0.4594, 0.7791, 0.6817], ["O", 0.4752, 0.0021, 0.3723], ["O", 0.6109, 0.6515, 0.5176], ["O", 0.1854, 0.3157, 0.3064], ["O", 0.3999, 0.4868, 0.3432], ["Ta", 0.7413, 0.5532, 0.3646], ["Zr", 0.6933, 0.1101, 0.7129], ["O", 0.69, 0.555, 0.4328], ["O", 0.7218, 0.1911, 0.3822], ["O", 0.673, 0.8864, 0.3675], ["O", 0.2189, 0.3987, 0.8989], ["O", 0.9179, 0.8783, 0.4156], ["O", 0.4522, 0.3968, 0.7843], ["O", 0.0598, 0.7517, 0.62], ["O", 0.4431, 0.8656, 0.4531], ["O", 0.8355, 0.759, 0.6123], ["O", 0.803, 0.7205, 0.713], ["O", 0.702, 0.6501, 0.8217], ["O", 0.3523, 0.4416, 0.2219], ["Zr", 0.5482, 0.2051, 0.3682], ["O", 0.4949, 0.6842, 0.2789], ["Zr", 0.3752, 0.0168, 0.6953], ["O", 0.7697, 0.4586, 0.7609], ["O", 0.0714, 0.1545, 0.4906], ["O", 0.4922, 0.9411, 0.7272], ["O", 0.5603, 0.2601, 0.4356], ["Ta", 0.0094, 0.1817, 0.2718], ["Zr", 0.7038, 0.3089, 0.4935], ["O", 0.1794, 0.9863, 0.6797], ["Zr", 0.678, 0.5906, 0.6525], ["Zr", 0.8888, 0.9978, 0.3644], ["O", 0.6802, 0.879, 0.4717], ["O", 0.1085, 0.1281, 0.7408], ["Zr", 0.8542, 0.0635, 0.5065], ["Ta", 0.2796, 0.285, 0.3665], ["O", 0.2416, 0.9606, 0.4331], ["Zr", 0.9929, 0.8157, 0.6767], ["O", 0.8602, 0.4196, 0.4412], ["O", 0.5974, 0.966, 0.6424], ["O", 0.3283, 0.1635, 0.8458], ["O", 0.114, 0.4978, 0.5507], ["Ta", 0.3169, 0.5043, 0.2761], ["Zr", 0.0934, 0.0075, 0.4568], ["Ta", 0.364, 0.4704, 0.7464], ["O", 0.0692, 0.1484, 0.8446], ["O", 0.0436, 0.4621, 0.3566], ["O", 0.6916, 0.1176, 0.4874], ["Zr", 0.5666, 0.0325, 0.576], ["O", 0.4365, 0.078, 0.5295], ["O", 0.3335, 0.2378, 0.6363], ["O", 0.9061, 0.9083, 0.515], ["O", 0.7546, 0.1802, 0.781], ["O", 0.1638, 0.3103, 0.6024], ["O", 0.8708, 0.4563, 0.5366], ["O", 0.9174, 0.6257, 0.3485], ["O", 0.4924, 0.4982, 0.6915], ["O", 0.7893, 0.0075, 0.7011], ["Zr", 0.1451, 0.1545, 0.6677], ["O", 0.5479, 0.1923, 0.7221], ["Zr", 0.4857, 0.7358, 0.4996], ["O", 0.0099, 0.8583, 0.797], ["O", 0.9084, 0.5576, 0.8386], ["O", 0.6838, 0.6662, 0.3375], ["H", 0.566, 0.6878, 0.2582], ["H", 0.8126, 0.4568, 0.2503], ["H", 0.2205, 0.2554, 0.2141], ["H", 0.8979, 0.3227, 0.2413], ["H", 0.9612, 0.5905, 0.8688], ["H", 0.6119, 0.5796, 0.8296], ["H", 0.3319, 0.2165, 0.8746], ["H", 0.2165, 0.4585, 0.9243]]}, "definitions": "The barrier for holes is the channel's valence edge less the insulator's, and that for electrons is the insulator's conduction edge less the channel's. By our own rule, the glass's valence edge passes over one filled level for every 20 anions, which in oxides usually puts it 0.2 to 0.7 eV under the highest, and with nitrogen can put it further. Its conduction edge passes over up to as many empty levels that are spread over fewer than ten atoms.", "run_times": ["r²SCAN and HSE06 on the channel in our DFT code, 2 runs (3 to 12 atoms): 24 to 45 s each on 16 vCPUs (AMD EPYC, Intel Xeon).", "melt, quench and vibrations of the glass with PET-MAD, 6 runs (93 atoms): 1,764 to 1,951 s each on 4 vCPUs (AMD EPYC).", "r²SCAN relaxation of the glass in our DFT code, 6 runs (93 atoms): 109 to 373 s each on 16 vCPUs (AMD EPYC, Intel Xeon).", "levels of the glass in our DFT code, once with HSE06 and twice with dielectric-dependent PBE0, 6 runs (93 atoms): 173 to 375 s each on 16 vCPUs (AMD EPYC).", "melt and quench of the film with PET-MAD, 16 runs (136 atoms): 1,748 to 2,314 s each on 4 vCPUs (AMD EPYC).", "relaxation of the sheet on the film with PET-MAD and D3, 16 runs (172 atoms): 433 to 1,012 s each on 4 vCPUs (AMD EPYC).", "r²SCAN+rVV10 relaxation of the stack in our DFT code, 16 runs (172 atoms): 80 to 228 s each on 16 vCPUs (AMD EPYC, Intel Xeon)."]}